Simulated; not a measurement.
{"formula": "LaAgSbO", "space_group": "P4/nmm", "property": "electric field gradients and quadrupole couplings", "method": {"name": "r²SCAN", "program": "dft", "known_error": "In our tests on 74 crystals, 83 quadrupole couplings of various elements lay typically 10% from the measured ones, and within 25% four times in five, though small ones can be far off."}, "notes": ["The gradients are for atoms at rest. Vzz is the tensor's principal value of largest size. A coupling is the size of eQVzz/h, for the isotope's tabulated quadrupole moment Q (Stone, IAEA, INDC(NDS)-0833, 2021).", "Spin–orbit coupling is left out, which can move the gradients at and beside Sb. In our tests it moved some heavy elements' by next to nothing, and Bi's in Bi₂Se₃ by over half."], "caution": "Some of these results are doubtful; see the notes after them.", "structure": {"origin_choice": 2, "cell": {"a": 4.144, "c": 10.438}, "sites": [["La", "2c", 0.25, 0.25, 0.3859], ["Ag", "2a", 0.75, 0.25, 0], ["Sb", "2c", 0.25, 0.25, 0.8147], ["O", "2b", 0.75, 0.25, 0.5]], "relaxed_in": "r²SCAN", "starting_structure": "a calculated one from the Alexandria database"}, "values": {"sites": {"La": {"Vzz_1e21_V_per_m2": 9.07, "asymmetry": 0.0, "isotope": "139La", "quadrupole_coupling_size_MHz": 45.2, "highest_NQR_line_MHz": 9.68}, "Ag": {"Vzz_1e21_V_per_m2": -0.25, "asymmetry": 0.0}, "Sb": {"Vzz_1e21_V_per_m2": -19.9, "asymmetry": 0.0, "Vzz_axis": "along c", "isotope": "121Sb", "quadrupole_coupling_size_MHz": 261, "highest_NQR_line_MHz": 78.4}, "O": {"Vzz_1e21_V_per_m2": 0.28, "asymmetry": 0.0, "isotope": "17O", "quadrupole_coupling_size_MHz": 0.172, "highest_NQR_line_MHz": 0.052}}}, "ground_state": {"method": "r²SCAN", "program": "dft", "energy_above_hull_meV_per_atom": 34, "magnetic_order": "none"}, "notes_on_the_results": {"notes": ["By Löwdin's projections, Sb's p orbital along the axis of Vzz holds 1.44 electrons, and the two across it 1.24 each on average. These counts move charge from anions to cations, so they compare only between sites with like neighbours, and to about 0.03 electron. In our tests an imbalance of under 0.2 electron followed the gradient poorly.", "At La, Ag and O, a coarser mesh of k-points may change the gradient by up to a quarter, or by 0.04 × 10²¹ V/m² where it is small."]}, "run_times": {"this_property": ["r²SCAN single point with electric field gradients (8 atoms, 2,250 k-points): 16 s on 16 vCPUs (AMD EPYC).", "r²SCAN single point with electric field gradients (8 atoms, 1,014 k-points): 29 s on 4 vCPUs (AMD EPYC).", "r²SCAN single point (8 atoms, 486 k-points): 16 s on 4 vCPUs (AMD EPYC).", "Together these used 7.3 vCPU-minutes."]}}